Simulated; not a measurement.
{"material": "amorphous Hf₆₈Y₁₇Mg₁₅ oxide", "family": "amorphous high-κ oxides", "design": {"base": "Hf", "second": "Mg", "second_percent": 15, "third": "Y", "third_percent": 17, "fourth": null, "fourth_percent": 0, "nitrogen": 0}, "nominal_atomic_percent": {"Hf": 24.59, "Mg": 5.42, "O": 63.83, "Y": 6.15}, "method": "One cell of this glass, which learned potentials quenched from the melt and DFT then relaxed. One cell's values scatter about the glass's. Springs kept the hot anions from pairing. So fast a quench leaves more disorder than a real glass has, and the composition may really crystallise or unmix. VASP then calculated the cells in r²SCAN+rVV10 at one k-point, without spin. A cell counts as relaxed if no force is over 0.15 eV/Å. A learned potential proposes how the ions follow a strain or a field, and directions in which it slides are pinned. That can leave one cell's modulus a fifth too high. The moduli are Voigt's averages, an upper bound. Neighbours are counted within 1.32 times the cation's usual distance to its three nearest anions, and their means are over the cations. The mean bond length averages each kind of bond's median. The formation energy is from the elements' crystals and molecules, whose runs had their own cutoff and k-meshes, with no correction. The electrons' responses are plain r²SCAN's. The spectrum is of independent electrons on a finer mesh, with the empty bands raised by HSE06's shift. Tauc's line is fitted where α is 30,000 to 200,000 per cm, and no gap is given where it ends well below the cells' lowest transitions. The index is at 633 nm, from ε∞ in a finite field, with that spectrum's dispersion.", "check_against_measurements": {"summary": "Against measurements on dense films and bulk glasses of oxides and oxynitrides, this method's mean error, and its root-mean-square error in a change, were: density 1% low and 5% (45 cases); Young's modulus 18% low and 21% (29 cases); index 1% high and 3% (34 cases); dielectric constant κ 3% low and 37% (76 cases); Tauc gap 13% low and 23% (31 cases, and 1 with no value). Over amorphous materials of all sorts, they were 1% high and 2% for 50 bond lengths, and 1% high and 13% for 53 coordination numbers. No formation energy or thermal conductivity was compared.", "properties": {"density": {"bar": "met", "least_change_taken_as_resolved": "12%"}, "Young's modulus": {"bar": "missed, with an error in a change of 21% (23% among films), against a bar of 11% and 64% for predicting no change", "least_change_taken_as_resolved": "26%"}, "refractive index": {"bar": "missed, with an error in a change of 4.1% among films, against a bar of 3.5% and 19% for predicting no change", "least_change_taken_as_resolved": "7%"}, "dielectric constant κ": {"bar": "missed, with an error in a change of 37% (45% among films), against a bar of 15% and 90% for predicting no change", "least_change_taken_as_resolved": "57%"}, "Tauc gap": {"bar": "missed, with an error in a change of 23%, against a bar of 9% and 39% for predicting no change", "least_change_taken_as_resolved": "26%"}, "mean bond length": {"bar": "missed, with an error in a change of 2.7% among films, against a bar of 2% and 22% for predicting no change", "least_change_taken_as_resolved": "4%"}, "mean coordination number": {"bar": "missed, with an error in a change of 13% (15% among films), against a bar of 10% and 69% for predicting no change", "least_change_taken_as_resolved": "17%"}}}, "atoms_in_the_cell": {"Hf": 24, "Mg": 5, "O": 62, "Y": 6}, "density_g_per_cm3": 8.174, "youngs_modulus_gpa": 122.763, "mean_coordination": 6.314, "mean_bond_length_angstrom": 2.148, "formation_energy_ev_per_atom": -3.673, "static_dielectric_constant": 18.266, "refractive_index": 2.037, "tauc_gap_ev": 5.35, "bulk_modulus_gpa": 134.791, "shear_modulus_gpa": 45.528, "electronic_dielectric_constant": 4.032, "hse06_gap_between_levels_at_gamma_ev": 5.036, "failures": [], "structure_from_the_learned_potential": {"cubic_cell_side_angstrom": 10.655, "positions_angstrom": {"Hf": [[6.161, 2.337, 6.512], [8.241, 7.374, 9.029], [3.01, 6.037, 4.309], [4.187, 3.008, 4.217], [8.778, 7.317, 4.004], [7.684, 4.242, 3.433], [1.453, 1.428, 3.37], [2.273, 6.904, 1.115], [0.693, 9.144, 3.11], [0.423, 6.833, 6.34], [5.42, 4.953, 8.882], [7.158, 10.093, 3.4], [2.847, 7.59, 7.921], [5.186, 8.436, 9.822], [7.204, 9.781, 6.888], [4.011, 0.332, 1.606], [3.798, 9.09, 4.433], [0.398, 5.329, 9.346], [9.115, 1.475, 5.354], [5.015, 3.552, 1.011], [2.248, 1.659, 9.568], [9.81, 2.098, 8.354], [9.188, 1.26, 1.538], [0.099, 4.564, 3.733]], "Mg": [[4.194, 0.053, 7.035], [6.225, 7.384, 5.528], [8.66, 4.913, 7.138], [8.297, 8.57, 1.025], [2.193, 3.859, 1.548]], "O": [[7.297, 5.439, 8.577], [4.152, 4.603, 2.681], [1.248, 5.204, 5.271], [6.851, 9.327, 8.934], [3.303, 2.891, 0.102], [0.227, 0.328, 4.636], [6.271, 3.265, 4.497], [2.55, 10.343, 3.074], [5.599, 1.653, 1.4], [0.982, 8.58, 7.594], [7.527, 7.73, 7.116], [7.106, 8.17, 2.612], [4.928, 3.612, 7.538], [8.586, 0.91, 3.436], [0.949, 8.321, 1.285], [2.432, 7.877, 3.309], [5.125, 10.132, 3.2], [0.024, 8.052, 4.759], [5.346, 9.205, 5.993], [7.796, 8.899, 4.943], [0.633, 3.024, 2.437], [8.167, 2.827, 6.88], [4.677, 6.802, 8.401], [2.836, 1.405, 7.735], [9.4, 6.043, 10.398], [8.582, 3.122, 1.85], [4.734, 7.197, 4.154], [7.115, 6.031, 4.252], [7.753, 10.511, 1.291], [9.336, 5.626, 2.857], [8.752, 1.751, 10.154], [9.879, 6.518, 7.953], [9.097, 0.238, 7.112], [4.638, 5.289, 0.027], [2.491, 0.144, 0.223], [6.03, 0.799, 7.817], [3.769, 9.265, 8.507], [2.783, 10.057, 5.778], [9.464, 8.685, 2.639], [4.549, 1.596, 5.562], [6.679, 4.717, 1.721], [0.504, 0.629, 8.995], [5.118, 10.144, 0.159], [4.102, 7.762, 0.903], [3.295, 2.104, 2.548], [1.913, 7.38, 9.76], [1.728, 5.509, 2.752], [0.253, 0.331, 1.936], [1.539, 5.173, 0.299], [6.245, 3.262, 10.004], [3.796, 4.546, 5.402], [6.816, 7.366, 10.636], [0.16, 2.191, 6.594], [2.678, 7.309, 5.899], [9.501, 4.029, 8.775], [2.13, 2.649, 4.783], [1.095, 3.225, 8.957], [9.315, 8.777, 9.988], [9.295, 3.326, 4.449], [7.156, 0.7, 5.4], [1.714, 5.662, 7.752], [9.454, 5.883, 5.5]], "Y": [[6.641, 0.853, 10.078], [5.684, 6.661, 2.04], [1.001, 10.638, 6.745], [8.2, 4.243, 10.633], [0.73, 9.273, 9.975], [2.211, 3.54, 6.8]]}}, "structure_relaxed_by_dft": {"cubic_cell_side_angstrom": 10.641, "positions_angstrom": {"Hf": [[6.154, 2.326, 6.49], [8.23, 7.38, 9.014], [3.006, 6.016, 4.297], [4.173, 3.006, 4.21], [8.767, 7.315, 4.009], [7.674, 4.243, 3.436], [1.463, 1.406, 3.349], [2.271, 6.879, 1.102], [0.699, 9.118, 3.094], [0.419, 6.834, 6.332], [5.413, 4.943, 8.888], [7.17, 10.076, 3.385], [2.848, 7.573, 7.901], [5.184, 8.429, 9.802], [7.197, 9.775, 6.873], [4.026, 0.312, 1.604], [3.792, 9.064, 4.439], [0.399, 5.336, 9.334], [9.111, 1.476, 5.339], [5.014, 3.542, 1.021], [2.238, 1.652, 9.554], [9.801, 2.113, 8.344], [9.193, 1.274, 1.541], [0.108, 4.541, 3.706]], "Mg": [[4.182, 0.052, 7.022], [6.204, 7.363, 5.535], [8.627, 4.926, 7.139], [8.297, 8.556, 1.026], [2.182, 3.832, 1.533]], "O": [[7.284, 5.445, 8.59], [4.141, 4.597, 2.695], [1.233, 5.21, 5.248], [6.851, 9.305, 8.916], [3.305, 2.877, 0.101], [0.227, 0.338, 4.626], [6.255, 3.262, 4.495], [2.555, 10.306, 3.07], [5.608, 1.646, 1.419], [0.982, 8.562, 7.59], [7.5, 7.713, 7.105], [7.111, 8.145, 2.614], [4.948, 3.611, 7.528], [8.59, 0.92, 3.428], [0.914, 8.269, 1.279], [2.426, 7.841, 3.287], [5.131, 10.086, 3.184], [0.032, 8.051, 4.749], [5.325, 9.195, 5.979], [7.786, 8.892, 4.945], [0.609, 2.984, 2.399], [8.153, 2.815, 6.881], [4.675, 6.796, 8.398], [2.833, 1.409, 7.721], [9.398, 6.051, 10.402], [8.578, 3.133, 1.859], [4.728, 7.179, 4.149], [7.104, 6.023, 4.264], [7.756, 10.504, 1.286], [9.325, 5.621, 2.863], [8.765, 1.78, 10.151], [9.859, 6.529, 7.953], [9.081, 0.232, 7.093], [4.616, 5.291, 0.051], [2.492, 0.142, 0.234], [6.022, 0.786, 7.798], [3.752, 9.254, 8.503], [2.761, 10.049, 5.766], [9.432, 8.721, 2.657], [4.522, 1.592, 5.555], [6.666, 4.712, 1.726], [0.504, 0.627, 8.984], [5.122, 10.147, 0.135], [4.091, 7.772, 0.891], [3.298, 2.086, 2.539], [1.904, 7.342, 9.741], [1.725, 5.474, 2.736], [0.267, 0.317, 1.922], [1.537, 5.144, 0.293], [6.234, 3.264, 10.002], [3.786, 4.538, 5.411], [6.809, 7.356, 10.63], [0.166, 2.194, 6.58], [2.688, 7.313, 5.88], [9.483, 4.046, 8.754], [2.104, 2.682, 4.737], [1.079, 3.221, 8.959], [9.306, 8.781, 9.98], [9.28, 3.333, 4.46], [7.142, 0.701, 5.376], [1.704, 5.657, 7.724], [9.426, 5.9, 5.509]], "Y": [[6.654, 0.857, 10.066], [5.674, 6.657, 2.039], [0.983, 10.619, 6.741], [8.196, 4.249, 10.626], [0.736, 9.256, 9.965], [2.193, 3.53, 6.78]]}}, "run_times": ["melt and quench on the learned potential PET-MAD-S 1.6 (with VASP's single points, to correct its pressure), 6 runs (97 to 102 atoms): 7,217 to 9,539 s each on 4 vCPUs (AMD EPYC).", "r²SCAN+rVV10 relaxation in VASP, 6 runs (97 to 102 atoms): 275 to 775 s each on 16 vCPUs (AMD EPYC, Intel Xeon).", "r²SCAN response to a field in VASP, 4 runs (97 to 102 atoms): 1,020 to 1,693 s each on 16 vCPUs (AMD EPYC, Intel Xeon).", "r²SCAN+rVV10 force constants in VASP, 4 runs (97 to 102 atoms): 553 to 874 s each on 16 vCPUs (AMD EPYC, Intel Xeon).", "r²SCAN+rVV10 elastic constants in VASP, 6 runs (97 to 102 atoms): 700 to 1,607 s each on 16 vCPUs (AMD EPYC, Intel Xeon).", "HSE06 levels in VASP, 4 runs (97 to 102 atoms): 148 to 359 s each on 16 vCPUs (AMD EPYC, Intel Xeon).", "r²SCAN optical spectrum in VASP, 4 runs (97 to 102 atoms): 385 to 935 s each on 16 vCPUs (AMD EPYC, Intel Xeon)."]}